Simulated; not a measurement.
{"material": "amorphous Hf₀.₅Nb₀.₅O₁.₃₇N₀.₅₉ on GaN", "family": "amorphous insulators on GaN and silicon carbide", "design": {"channel": "GaN", "host": "Nb", "guest": "Hf", "share": 0.5, "nitrogen": 0.3}, "what": "one periodic stack of amorphous Hf₀.₅Nb₀.₅O₁.₃₇N₀.₅₉ and GaN(0001), with two interfaces", "formula": "Ga120Hf18Nb18H18N144O54", "method": "Quenched from the melt with the learned potential PET-MAD, and partly relaxed in r²SCAN with the channel's inner planes held. The barriers use this stack's line-up, HSE06 edges for the channel, and dielectric-dependent PBE0 edges for the vibrating glass. The channel is two mirrored halves, whose backs are capped with hydrogen and face each other across a gap.", "check_against_measurements": {"summary": "Barriers for holes were compared with 18 photoemission values from three groups, mostly of simple oxides on GaN. A change of insulator within one group's values was 0.63 eV off, against 1.03 eV for predicting no change, but among the metal oxides alone it was hardly better than predicting no change. Barriers for electrons failed the same check (1.6 eV off, no better than no change), and oxynitrides, the interface's own dipole and the other properties are unchecked.", "properties": {"barrier for holes": {"bar": "missed, with an error in a change of 0.63 eV, where 0.5 was allowed and predicting no change gives 1.03", "least_change_taken_as_resolved": "0.65 eV"}}, "failed": {"barrier for electrons": "an error in a change of 1.63 eV, against a bar of 0.50 and 1.60 for predicting no change"}}, "known_limit": "Against 12 measured cases on GaN and SiC, ten of this method's conduction edges were within about 0.8 eV, as often high as low. MgO's was about 3 eV too low, and that of an oxide of Al and Ti 1.5 eV too high. So a change in the barrier for electrons between insulators was no better than predicting none.", "caveats": ["By our own rule, a cell is partly crystallised if its cations' strongest Bragg peak is over half a perfect crystal's. Glassy ones have 0.15 to 0.4 of it, and some lie between.", "The hybrid's gaps of these glasses can miss those of real films by about 2 eV either way. Silica's is 9.9 eV against a measured 8.9 (Afanas'ev and Stesmans, 2000), and MgO's barriers on GaN are 2.3 eV for holes and 0.1 for electrons, against a measured 1.2 and 2.8 (Supardan and colleagues, 2019)."], "against_photoemission": "This very pair wasn't compared. In the check's HfO₂ on GaN, the barrier for holes is 0.31 eV above the median of 2 series of measurements (whose values span 1.3 eV). Nitrogen moves the valence edge, and this design may miss by another amount.", "quench_ps": 13.8, "partly_crystallised": false, "strongest_bragg_peak_of_the_cations": 0.322, "barriers_ev": {"electrons": 0.127, "holes": 0.376}, "r2scan_gap_at_one_k_point_ev": 2.223, "largest_force_left_ev_angstrom": 0.104, "structure_from_learned_potential": {"lattice_angstrom": [[9.567, 5.524, 0.0], [-9.567, 5.524, 0.0], [0.0, 0.0, 46.456]], "sites_fractional": [["Ga", 0.0122, 0.5102, 0.6005], ["Ga", 0.1704, 0.84, 0.6049], ["Ga", 0.0003, 0.0093, 0.6049], ["Ga", 0.1713, 0.3398, 0.6037], ["Ga", 0.3381, 0.6767, 0.6043], ["Ga", 0.3394, 0.1748, 0.6054], ["Ga", 0.5002, 0.5025, 0.6051], ["Ga", 0.6716, 0.8463, 0.6071], ["Ga", 0.502, 0.0058, 0.6038], ["Ga", 0.6671, 0.3386, 0.6032], ["Ga", 0.8362, 0.6721, 0.5973], ["Ga", 0.8365, 0.1757, 0.6039], ["N", 0.1749, 0.6778, 0.5888], ["N", 0.3344, 0.0067, 0.5906], ["N", 0.1699, 0.1708, 0.5906], ["N", 0.3378, 0.5082, 0.5903], ["N", 0.5053, 0.8391, 0.5902], ["N", 0.5033, 0.3407, 0.5895], ["N", 0.6681, 0.6737, 0.5922], ["N", 0.8356, 0.0074, 0.5901], ["N", 0.6686, 0.1732, 0.5899], ["N", 0.8384, 0.5055, 0.5895], ["N", 0.002, 0.8418, 0.5909], ["N", 0.0051, 0.3388, 0.5893], ["Ga", 0.169, 0.6689, 0.5474], ["Ga", 0.3338, 0.0013, 0.5486], ["Ga", 0.1675, 0.1672, 0.5485], ["Ga", 0.3336, 0.5011, 0.5483], ["Ga", 0.5008, 0.8339, 0.5485], ["Ga", 0.4996, 0.3338, 0.548], ["Ga", 0.6644, 0.6677, 0.5482], ["Ga", 0.8333, 0.0005, 0.5484], ["Ga", 0.6667, 0.1667, 0.548], ["Ga", 0.8334, 0.499, 0.5469], ["Ga", 0.0025, 0.8365, 0.5477], ["Ga", 0.0007, 0.3328, 0.5476], ["N", 0.0, 0.5, 0.5343], ["N", 0.1667, 0.8333, 0.5343], ["N", 0.0, 0.0, 0.5343], ["N", 0.1667, 0.3333, 0.5343], ["N", 0.3333, 0.6667, 0.5343], ["N", 0.3333, 0.1667, 0.5343], ["N", 0.5, 0.5, 0.5343], ["N", 0.6667, 0.8333, 0.5343], ["N", 0.5, 0.0, 0.5343], ["N", 0.6667, 0.3333, 0.5343], ["N", 0.8333, 0.6667, 0.5343], ["N", 0.8333, 0.1667, 0.5343], ["Ga", 0.0, 0.5, 0.4921], ["Ga", 0.1667, 0.8333, 0.4921], ["Ga", 0.0, 0.0, 0.4921], ["Ga", 0.1667, 0.3333, 0.4921], ["Ga", 0.3333, 0.6667, 0.4921], ["Ga", 0.3333, 0.1667, 0.4921], ["Ga", 0.5, 0.5, 0.4921], ["Ga", 0.6667, 0.8333, 0.4921], ["Ga", 0.5, 0.0, 0.4921], ["Ga", 0.6667, 0.3333, 0.4921], ["Ga", 0.8333, 0.6667, 0.4921], ["Ga", 0.8333, 0.1667, 0.4921], ["N", 0.1667, 0.6667, 0.4784], ["N", 0.3333, 1.0, 0.4784], ["N", 0.1667, 0.1667, 0.4784], ["N", 0.3333, 0.5, 0.4784], ["N", 0.5, 0.8333, 0.4784], ["N", 0.5, 0.3333, 0.4784], ["N", 0.6667, 0.6667, 0.4784], ["N", 0.8333, 1.0, 0.4784], ["N", 0.6667, 0.1667, 0.4784], ["N", 0.8333, 0.5, 0.4784], ["N", 0.0, 0.8333, 0.4784], ["N", 1.0, 0.3333, 0.4784], ["Ga", 0.1667, 0.6667, 0.4362], ["Ga", 0.3333, 1.0, 0.4362], ["Ga", 0.1667, 0.1667, 0.4362], ["Ga", 0.3333, 0.5, 0.4362], ["Ga", 0.5, 0.8333, 0.4362], ["Ga", 0.5, 0.3333, 0.4362], ["Ga", 0.6667, 0.6667, 0.4362], ["Ga", 0.8333, 1.0, 0.4362], ["Ga", 0.6667, 0.1667, 0.4362], ["Ga", 0.8333, 0.5, 0.4362], ["Ga", 0.0, 0.8333, 0.4362], ["Ga", 1.0, 0.3333, 0.4362], ["N", 0.0, 0.5, 0.4225], ["N", 0.1667, 0.8333, 0.4225], ["N", 0.0, 0.0, 0.4225], ["N", 0.1667, 0.3333, 0.4225], ["N", 0.3333, 0.6667, 0.4225], ["N", 0.3333, 0.1667, 0.4225], ["N", 0.5, 0.5, 0.4225], ["N", 0.6667, 0.8333, 0.4225], ["N", 0.5, 0.0, 0.4225], ["N", 0.6667, 0.3333, 0.4225], ["N", 0.8333, 0.6667, 0.4225], ["N", 0.8333, 0.1667, 0.4225], ["Ga", 0.0, 0.5, 0.3803], ["Ga", 0.1667, 0.8333, 0.3803], ["Ga", 0.0, 0.0, 0.3803], ["Ga", 0.1667, 0.3333, 0.3803], ["Ga", 0.3333, 0.6667, 0.3803], ["Ga", 0.3333, 0.1667, 0.3803], ["Ga", 0.5, 0.5, 0.3803], ["Ga", 0.6667, 0.8333, 0.3803], ["Ga", 0.5, 0.0, 0.3803], ["Ga", 0.6667, 0.3333, 0.3803], ["Ga", 0.8333, 0.6667, 0.3803], ["Ga", 0.8333, 0.1667, 0.3803], ["N", 0.1667, 0.6667, 0.3666], ["N", 0.3333, 1.0, 0.3666], ["N", 0.1667, 0.1667, 0.3666], ["N", 0.3333, 0.5, 0.3666], ["N", 0.5, 0.8333, 0.3666], ["N", 0.5, 0.3333, 0.3666], ["N", 0.6667, 0.6667, 0.3666], ["N", 0.8333, 1.0, 0.3666], ["N", 0.6667, 0.1667, 0.3666], ["N", 0.8333, 0.5, 0.3666], ["N", 0.0, 0.8333, 0.3666], ["N", 1.0, 0.3333, 0.3666], ["H", 0.3333, 1.0, 0.3446], ["H", 0.1667, 0.1667, 0.3446], ["H", 0.3333, 0.5, 0.3446], ["H", 0.5, 0.8333, 0.3446], ["H", 0.6667, 0.6667, 0.3446], ["H", 0.6667, 0.1667, 0.3446], ["H", 0.8333, 0.5, 0.3446], ["H", 0.0, 0.8333, 0.3446], ["H", 1.0, 0.3333, 0.3446], ["Ga", 0.9943, 0.4985, 0.0012], ["Ga", 0.1631, 0.8335, 0.9994], ["Ga", 0.9962, 0.0001, 0.9995], ["Ga", 0.1625, 0.3338, 0.0012], ["Ga", 0.3284, 0.6651, 0.0006], ["Ga", 0.3297, 0.1678, 0.0016], ["Ga", 0.4971, 0.5017, 0.9998], ["Ga", 0.6666, 0.8345, 0.0001], ["Ga", 0.4946, 0.0017, 0.0003], ["Ga", 0.6639, 0.3338, 0.0002], ["Ga", 0.8293, 0.6649, 0.9984], ["Ga", 0.8285, 0.1655, 0.0006], ["N", 0.1642, 0.6674, 0.0142], ["N", 0.3289, 0.9997, 0.0142], ["N", 0.163, 0.167, 0.0139], ["N", 0.3306, 0.501, 0.0145], ["N", 0.4977, 0.8343, 0.0126], ["N", 0.4969, 0.3351, 0.0136], ["N", 0.6649, 0.6678, 0.0135], ["N", 0.8295, 0.9989, 0.0146], ["N", 0.6608, 0.1655, 0.0138], ["N", 0.829, 0.5009, 0.0145], ["N", 0.9963, 0.8315, 0.0135], ["N", 0.9955, 0.3324, 0.0141], ["Ga", 0.1665, 0.6671, 0.0559], ["Ga", 0.3325, 0.9994, 0.0561], ["Ga", 0.1658, 0.1663, 0.056], ["Ga", 0.3334, 0.5003, 0.056], ["Ga", 0.5001, 0.8335, 0.0555], ["Ga", 0.5001, 0.3341, 0.0557], ["Ga", 0.6671, 0.667, 0.0556], ["Ga", 0.833, 0.9997, 0.056], ["Ga", 0.6661, 0.1667, 0.0558], ["Ga", 0.8329, 0.5007, 0.0559], ["Ga", 0.9993, 0.8326, 0.0553], ["Ga", 0.9994, 0.3332, 0.056], ["N", 0.0, 0.5, 0.0697], ["N", 0.1667, 0.8333, 0.0697], ["N", 0.0, 0.0, 0.0697], ["N", 0.1667, 0.3333, 0.0697], ["N", 0.3333, 0.6667, 0.0697], ["N", 0.3333, 0.1667, 0.0697], ["N", 0.5, 0.5, 0.0697], ["N", 0.6667, 0.8333, 0.0697], ["N", 0.5, 0.0, 0.0697], ["N", 0.6667, 0.3333, 0.0697], ["N", 0.8333, 0.6667, 0.0697], ["N", 0.8333, 0.1667, 0.0697], ["Ga", 0.0, 0.5, 0.1118], ["Ga", 0.1667, 0.8333, 0.1118], ["Ga", 0.0, 0.0, 0.1118], ["Ga", 0.1667, 0.3333, 0.1118], ["Ga", 0.3333, 0.6667, 0.1118], ["Ga", 0.3333, 0.1667, 0.1118], ["Ga", 0.5, 0.5, 0.1118], ["Ga", 0.6667, 0.8333, 0.1118], ["Ga", 0.5, 0.0, 0.1118], ["Ga", 0.6667, 0.3333, 0.1118], ["Ga", 0.8333, 0.6667, 0.1118], ["Ga", 0.8333, 0.1667, 0.1118], ["N", 0.1667, 0.6667, 0.1256], ["N", 0.3333, 1.0, 0.1256], ["N", 0.1667, 0.1667, 0.1256], ["N", 0.3333, 0.5, 0.1256], ["N", 0.5, 0.8333, 0.1256], ["N", 0.5, 0.3333, 0.1256], ["N", 0.6667, 0.6667, 0.1256], ["N", 0.8333, 1.0, 0.1256], ["N", 0.6667, 0.1667, 0.1256], ["N", 0.8333, 0.5, 0.1256], ["N", 0.0, 0.8333, 0.1256], ["N", 1.0, 0.3333, 0.1256], ["Ga", 0.1667, 0.6667, 0.1677], ["Ga", 0.3333, 1.0, 0.1677], ["Ga", 0.1667, 0.1667, 0.1677], ["Ga", 0.3333, 0.5, 0.1677], ["Ga", 0.5, 0.8333, 0.1677], ["Ga", 0.5, 0.3333, 0.1677], ["Ga", 0.6667, 0.6667, 0.1677], ["Ga", 0.8333, 1.0, 0.1677], ["Ga", 0.6667, 0.1667, 0.1677], ["Ga", 0.8333, 0.5, 0.1677], ["Ga", 0.0, 0.8333, 0.1677], ["Ga", 1.0, 0.3333, 0.1677], ["N", 0.0, 0.5, 0.1815], ["N", 0.1667, 0.8333, 0.1815], ["N", 0.0, 0.0, 0.1815], ["N", 0.1667, 0.3333, 0.1815], ["N", 0.3333, 0.6667, 0.1815], ["N", 0.3333, 0.1667, 0.1815], ["N", 0.5, 0.5, 0.1815], ["N", 0.6667, 0.8333, 0.1815], ["N", 0.5, 0.0, 0.1815], ["N", 0.6667, 0.3333, 0.1815], ["N", 0.8333, 0.6667, 0.1815], ["N", 0.8333, 0.1667, 0.1815], ["Ga", 0.0, 0.5, 0.2236], ["Ga", 0.1667, 0.8333, 0.2236], ["Ga", 0.0, 0.0, 0.2236], ["Ga", 0.1667, 0.3333, 0.2236], ["Ga", 0.3333, 0.6667, 0.2236], ["Ga", 0.3333, 0.1667, 0.2236], ["Ga", 0.5, 0.5, 0.2236], ["Ga", 0.6667, 0.8333, 0.2236], ["Ga", 0.5, 0.0, 0.2236], ["Ga", 0.6667, 0.3333, 0.2236], ["Ga", 0.8333, 0.6667, 0.2236], ["Ga", 0.8333, 0.1667, 0.2236], ["N", 0.1667, 0.6667, 0.2374], ["N", 0.3333, 1.0, 0.2374], ["N", 0.1667, 0.1667, 0.2374], ["N", 0.3333, 0.5, 0.2374], ["N", 0.5, 0.8333, 0.2374], ["N", 0.5, 0.3333, 0.2374], ["N", 0.6667, 0.6667, 0.2374], ["N", 0.8333, 1.0, 0.2374], ["N", 0.6667, 0.1667, 0.2374], ["N", 0.8333, 0.5, 0.2374], ["N", 0.0, 0.8333, 0.2374], ["N", 1.0, 0.3333, 0.2374], ["H", 0.3333, 1.0, 0.2594], ["H", 0.1667, 0.1667, 0.2594], ["H", 0.3333, 0.5, 0.2594], ["H", 0.5, 0.8333, 0.2594], ["H", 0.6667, 0.6667, 0.2594], ["H", 0.6667, 0.1667, 0.2594], ["H", 0.8333, 0.5, 0.2594], ["H", 0.0, 0.8333, 0.2594], ["H", 1.0, 0.3333, 0.2594], ["N", 0.3575, 0.2054, 0.6459], ["O", 0.9851, 0.6062, 0.742], ["O", 0.1994, 0.3483, 0.6433], ["N", 0.6878, 0.8901, 0.6471], ["O", 0.4785, 0.3829, 0.7575], ["Hf", 0.1497, 0.6823, 0.6704], ["O", 0.6508, 0.0022, 0.9112], ["Nb", 0.1472, 0.3621, 0.7138], ["O", 0.3388, 0.1575, 0.9613], ["O", 0.1687, 0.999, 0.9124], ["N", 0.3211, 0.8479, 0.6948], ["O", 0.3044, 0.3474, 0.6938], ["O", 0.6354, 0.3153, 0.8617], ["O", 0.2331, 0.8861, 0.8112], ["O", 0.6209, 0.4718, 0.7009], ["O", 0.3398, 0.3635, 0.9089], ["Nb", 0.3277, 0.4792, 0.9379], ["Nb", 0.5209, 0.3235, 0.668], ["Nb", 0.5106, 0.632, 0.8309], ["O", 0.02, 0.1823, 0.6937], ["O", 0.4883, 0.9907, 0.6425], ["N", 0.8377, 0.2403, 0.8573], ["N", 0.9779, 0.9883, 0.9598], ["Nb", 0.7663, 0.6242, 0.7878], ["O", 0.1808, 0.4543, 0.8613], ["Nb", 0.2483, 0.3538, 0.8385], ["O", 0.6504, 0.4977, 0.9088], ["O", 0.8029, 0.3275, 0.7019], ["Hf", 0.8475, 0.0279, 0.9361], ["O", 0.3298, 0.8156, 0.9111], ["Hf", 0.6455, 0.1527, 0.8858], ["O", 0.9364, 0.581, 0.6862], ["O", 0.0285, 0.52, 0.64], ["N", 0.4874, 0.5237, 0.9593], ["O", 0.8266, 0.8389, 0.9132], ["N", 0.8142, 0.6578, 0.9568], ["O", 0.197, 0.6325, 0.781], ["Hf", 0.5038, 0.8733, 0.67], ["O", 0.4636, 0.9852, 0.9591], ["O", 0.0537, 0.197, 0.8524], ["O", 0.5048, 0.148, 0.8052], ["Nb", 0.3464, 0.5275, 0.665], ["N", 0.8466, 0.2045, 0.6446], ["Hf", 0.6594, 0.6604, 0.9322], ["Nb", 0.3421, 0.0401, 0.9349], ["N", 0.1413, 0.2996, 0.8034], ["N", 0.4683, 0.4707, 0.851], ["O", 0.8206, 0.0169, 0.8021], ["O", 0.0418, 0.3545, 0.7487], ["Nb", 0.9894, 0.3201, 0.887], ["O", 0.9106, 0.5639, 0.8492], ["O", 0.6788, 0.3441, 0.9613], ["Nb", 0.1927, 0.4608, 0.7742], ["Nb", 0.4277, 0.973, 0.82], ["Nb", 0.1341, 0.6584, 0.9393], ["O", 0.5, 0.8779, 0.7995], ["O", 0.4776, 0.6397, 0.6939], ["Nb", 0.554, 0.2771, 0.7691], ["O", 0.1852, 0.3599, 0.9618], ["O", 0.3469, 0.5371, 0.8104], ["O", 0.2028, 0.0479, 0.6957], ["Hf", 0.4974, 0.8468, 0.9353], ["N", 0.9904, 0.1709, 0.905], ["N", 0.1673, 0.8367, 0.9576], ["N", 0.3109, 0.478, 0.7447], ["N", 0.6867, 0.4376, 0.8036], ["O", 0.9998, 0.6633, 0.9141], ["O", 0.1439, 0.811, 0.6432], ["N", 0.9927, 0.5187, 0.9609], ["O", 0.0324, 0.9108, 0.8582], ["Hf", 0.1735, 0.1682, 0.667], ["O", 0.8865, 0.3462, 0.8058], ["Hf", 0.661, 0.9031, 0.7757], ["O", 0.4906, 0.4964, 0.6457], ["O", 0.6729, 0.7198, 0.806], ["Hf", 0.8566, 0.3842, 0.6614], ["Hf", 0.4859, 0.3418, 0.8859], ["O", 0.5062, 0.0144, 0.8564], ["Nb", 0.3223, 0.9996, 0.7137], ["N", 0.6785, 0.033, 0.6942], ["Hf", 0.1127, 0.7459, 0.7702], ["Hf", 0.3001, 0.6672, 0.8807], ["Nb", 0.656, 0.1571, 0.7238], ["Hf", 0.9305, 0.1997, 0.8189], ["O", 0.9979, 0.035, 0.6449], ["N", 0.7445, 0.6123, 0.7476], ["N", 0.4773, 0.1627, 0.9069], ["Nb", 0.8144, 0.511, 0.7221], ["O", 0.2042, 0.9111, 0.7461], ["O", 0.475, 0.7391, 0.856], ["N", 0.3375, 0.6793, 0.6463], ["O", 0.7053, 0.0668, 0.7524], ["O", 0.2863, 0.211, 0.86], ["O", 0.6566, 0.835, 0.9576], ["Hf", 0.8126, 0.475, 0.9353], ["Nb", 0.8231, 0.0527, 0.6673], ["O", 0.1642, 0.5203, 0.9112], ["O", 0.3214, 0.6681, 0.9593], ["Hf", 0.9885, 0.8394, 0.9371], ["O", 0.469, 0.6677, 0.9132], ["N", 0.1677, 0.5015, 0.69], ["Nb", 0.788, 0.3955, 0.8329], ["N", 0.4794, 0.1091, 0.7443], ["N", 0.676, 0.3629, 0.6442], ["N", 0.7197, 0.3412, 0.748], ["O", 0.8405, 0.3333, 0.908], ["O", 0.8182, 0.1447, 0.9621], ["Hf", 0.0605, 0.7682, 0.8394], ["O", 0.592, 0.7421, 0.7499], ["Hf", 0.1059, 0.0821, 0.8805], ["O", 0.205, 0.7359, 0.8569], ["O", 0.5059, 0.1746, 0.6928], ["N", 0.9591, 0.724, 0.7986], ["Hf", 0.5276, 0.5591, 0.7298]]}, "structure_after_r2scan": {"lattice_angstrom": [[9.567, 5.524, 0.0], [-9.567, 5.524, 0.0], [0.0, 0.0, 46.456]], "sites_fractional": [["Ga", 0.01, 0.505, 0.601], ["Ga", 0.1687, 0.8336, 0.6054], ["Ga", 0.9988, 0.004, 0.6043], ["Ga", 0.1696, 0.3345, 0.6039], ["Ga", 0.3362, 0.6699, 0.6051], ["Ga", 0.3378, 0.1697, 0.6054], ["Ga", 0.499, 0.4976, 0.6049], ["Ga", 0.6698, 0.8409, 0.6068], ["Ga", 0.5, 0.0004, 0.6035], ["Ga", 0.6659, 0.3335, 0.6035], ["Ga", 0.8354, 0.6684, 0.5977], ["Ga", 0.8355, 0.1706, 0.6038], ["N", 0.1734, 0.6721, 0.5891], ["N", 0.3322, 0.0012, 0.5906], ["N", 0.169, 0.1668, 0.5904], ["N", 0.3363, 0.5029, 0.5903], ["N", 0.5027, 0.8335, 0.5902], ["N", 0.5025, 0.336, 0.5896], ["N", 0.6669, 0.6691, 0.5919], ["N", 0.8342, 0.0029, 0.5899], ["N", 0.6673, 0.1685, 0.5898], ["N", 0.8369, 0.5015, 0.5898], ["N", 0.0018, 0.8372, 0.5907], ["N", 0.0042, 0.3348, 0.5893], ["Ga", 0.169, 0.6683, 0.5478], ["Ga", 0.3332, 0.0005, 0.5487], ["Ga", 0.1675, 0.167, 0.5485], ["Ga", 0.3333, 0.5007, 0.5485], ["Ga", 0.5002, 0.833, 0.5486], ["Ga", 0.4996, 0.3333, 0.5481], ["Ga", 0.6645, 0.6673, 0.5483], ["Ga", 0.8331, 0.0002, 0.5484], ["Ga", 0.6666, 0.1663, 0.5481], ["Ga", 0.8333, 0.4986, 0.5472], ["Ga", 0.0024, 0.8359, 0.5479], ["Ga", 0.0007, 0.3325, 0.5478], ["N", 0.0, 0.5, 0.5343], ["N", 0.1667, 0.8333, 0.5343], ["N", 0.0, 0.0, 0.5343], ["N", 0.1667, 0.3333, 0.5343], ["N", 0.3333, 0.6667, 0.5343], ["N", 0.3333, 0.1667, 0.5343], ["N", 0.5, 0.5, 0.5343], ["N", 0.6667, 0.8333, 0.5343], ["N", 0.5, 0.0, 0.5343], ["N", 0.6667, 0.3333, 0.5343], ["N", 0.8333, 0.6667, 0.5343], ["N", 0.8333, 0.1667, 0.5343], ["Ga", 0.0, 0.5, 0.4921], ["Ga", 0.1667, 0.8333, 0.4921], ["Ga", 0.0, 0.0, 0.4921], ["Ga", 0.1667, 0.3333, 0.4921], ["Ga", 0.3333, 0.6667, 0.4921], ["Ga", 0.3333, 0.1667, 0.4921], ["Ga", 0.5, 0.5, 0.4921], ["Ga", 0.6667, 0.8333, 0.4921], ["Ga", 0.5, 0.0, 0.4921], ["Ga", 0.6667, 0.3333, 0.4921], ["Ga", 0.8333, 0.6667, 0.4921], ["Ga", 0.8333, 0.1667, 0.4921], ["N", 0.1667, 0.6667, 0.4784], ["N", 0.3333, 1.0, 0.4784], ["N", 0.1667, 0.1667, 0.4784], ["N", 0.3333, 0.5, 0.4784], ["N", 0.5, 0.8333, 0.4784], ["N", 0.5, 0.3333, 0.4784], ["N", 0.6667, 0.6667, 0.4784], ["N", 0.8333, 1.0, 0.4784], ["N", 0.6667, 0.1667, 0.4784], ["N", 0.8333, 0.5, 0.4784], ["N", 0.0, 0.8333, 0.4784], ["N", 1.0, 0.3333, 0.4784], ["Ga", 0.1667, 0.6667, 0.4362], ["Ga", 0.3333, 1.0, 0.4362], ["Ga", 0.1667, 0.1667, 0.4362], ["Ga", 0.3333, 0.5, 0.4362], ["Ga", 0.5, 0.8333, 0.4362], ["Ga", 0.5, 0.3333, 0.4362], ["Ga", 0.6667, 0.6667, 0.4362], ["Ga", 0.8333, 1.0, 0.4362], ["Ga", 0.6667, 0.1667, 0.4362], ["Ga", 0.8333, 0.5, 0.4362], ["Ga", 0.0, 0.8333, 0.4362], ["Ga", 1.0, 0.3333, 0.4362], ["N", 0.0, 0.5, 0.4225], ["N", 0.1667, 0.8333, 0.4225], ["N", 0.0, 0.0, 0.4225], ["N", 0.1667, 0.3333, 0.4225], ["N", 0.3333, 0.6667, 0.4225], ["N", 0.3333, 0.1667, 0.4225], ["N", 0.5, 0.5, 0.4225], ["N", 0.6667, 0.8333, 0.4225], ["N", 0.5, 0.0, 0.4225], ["N", 0.6667, 0.3333, 0.4225], ["N", 0.8333, 0.6667, 0.4225], ["N", 0.8333, 0.1667, 0.4225], ["Ga", 0.0, 0.5, 0.3803], ["Ga", 0.1667, 0.8333, 0.3803], ["Ga", 0.0, 0.0, 0.3803], ["Ga", 0.1667, 0.3333, 0.3803], ["Ga", 0.3333, 0.6667, 0.3803], ["Ga", 0.3333, 0.1667, 0.3803], ["Ga", 0.5, 0.5, 0.3803], ["Ga", 0.6667, 0.8333, 0.3803], ["Ga", 0.5, 0.0, 0.3803], ["Ga", 0.6667, 0.3333, 0.3803], ["Ga", 0.8333, 0.6667, 0.3803], ["Ga", 0.8333, 0.1667, 0.3803], ["N", 0.1667, 0.6667, 0.3666], ["N", 0.3333, 1.0, 0.3666], ["N", 0.1667, 0.1667, 0.3666], ["N", 0.3333, 0.5, 0.3666], ["N", 0.5, 0.8333, 0.3666], ["N", 0.5, 0.3333, 0.3666], ["N", 0.6667, 0.6667, 0.3666], ["N", 0.8333, 1.0, 0.3666], ["N", 0.6667, 0.1667, 0.3666], ["N", 0.8333, 0.5, 0.3666], ["N", 0.0, 0.8333, 0.3666], ["N", 1.0, 0.3333, 0.3666], ["H", 0.3333, 1.0, 0.3446], ["H", 0.1667, 0.1667, 0.3446], ["H", 0.3333, 0.5, 0.3446], ["H", 0.5, 0.8333, 0.3446], ["H", 0.6667, 0.6667, 0.3446], ["H", 0.6667, 0.1667, 0.3446], ["H", 0.8333, 0.5, 0.3446], ["H", 0.0, 0.8333, 0.3446], ["H", 1.0, 0.3333, 0.3446], ["Ga", 0.996, 0.4971, 0.0011], ["Ga", 0.1654, 0.832, 0.9992], ["Ga", 0.9975, 0.998, 0.9995], ["Ga", 0.1643, 0.3324, 0.0013], ["Ga", 0.3299, 0.6635, 0.0008], ["Ga", 0.3316, 0.1667, 0.0014], ["Ga", 0.4985, 0.5009, 0.9997], ["Ga", 0.6682, 0.8329, 0.0001], ["Ga", 0.4963, 0.0001, 0.0004], ["Ga", 0.6657, 0.3322, 0.9999], ["Ga", 0.8301, 0.6621, 0.9981], ["Ga", 0.8308, 0.1644, 0.0005], ["N", 0.1657, 0.6659, 0.0142], ["N", 0.3308, 0.9989, 0.0141], ["N", 0.1649, 0.1655, 0.0138], ["N", 0.3321, 0.4997, 0.0146], ["N", 0.4993, 0.8329, 0.0127], ["N", 0.4989, 0.334, 0.0134], ["N", 0.6666, 0.6666, 0.0134], ["N", 0.8309, 0.9975, 0.0146], ["N", 0.6628, 0.1641, 0.0137], ["N", 0.8304, 0.4987, 0.0144], ["N", 0.9978, 0.8293, 0.0134], ["N", 0.9975, 0.3313, 0.0142], ["Ga", 0.1665, 0.6669, 0.0559], ["Ga", 0.3326, 0.9993, 0.056], ["Ga", 0.166, 0.1661, 0.0559], ["Ga", 0.3335, 0.5001, 0.0562], ["Ga", 0.5003, 0.8334, 0.0555], ["Ga", 0.5003, 0.3339, 0.0556], ["Ga", 0.6674, 0.6668, 0.0555], ["Ga", 0.8332, 0.9995, 0.056], ["Ga", 0.6663, 0.1665, 0.0557], ["Ga", 0.833, 0.5006, 0.0558], ["Ga", 0.9994, 0.8322, 0.0552], ["Ga", 0.9996, 0.3331, 0.056], ["N", 0.0, 0.5, 0.0697], ["N", 0.1667, 0.8333, 0.0697], ["N", 0.0, 0.0, 0.0697], ["N", 0.1667, 0.3333, 0.0697], ["N", 0.3333, 0.6667, 0.0697], ["N", 0.3333, 0.1667, 0.0697], ["N", 0.5, 0.5, 0.0697], ["N", 0.6667, 0.8333, 0.0697], ["N", 0.5, 0.0, 0.0697], ["N", 0.6667, 0.3333, 0.0697], ["N", 0.8333, 0.6667, 0.0697], ["N", 0.8333, 0.1667, 0.0697], ["Ga", 0.0, 0.5, 0.1118], ["Ga", 0.1667, 0.8333, 0.1118], ["Ga", 0.0, 0.0, 0.1118], ["Ga", 0.1667, 0.3333, 0.1118], ["Ga", 0.3333, 0.6667, 0.1118], ["Ga", 0.3333, 0.1667, 0.1118], ["Ga", 0.5, 0.5, 0.1118], ["Ga", 0.6667, 0.8333, 0.1118], ["Ga", 0.5, 0.0, 0.1118], ["Ga", 0.6667, 0.3333, 0.1118], ["Ga", 0.8333, 0.6667, 0.1118], ["Ga", 0.8333, 0.1667, 0.1118], ["N", 0.1667, 0.6667, 0.1256], ["N", 0.3333, 1.0, 0.1256], ["N", 0.1667, 0.1667, 0.1256], ["N", 0.3333, 0.5, 0.1256], ["N", 0.5, 0.8333, 0.1256], ["N", 0.5, 0.3333, 0.1256], ["N", 0.6667, 0.6667, 0.1256], ["N", 0.8333, 1.0, 0.1256], ["N", 0.6667, 0.1667, 0.1256], ["N", 0.8333, 0.5, 0.1256], ["N", 0.0, 0.8333, 0.1256], ["N", 1.0, 0.3333, 0.1256], ["Ga", 0.1667, 0.6667, 0.1677], ["Ga", 0.3333, 1.0, 0.1677], ["Ga", 0.1667, 0.1667, 0.1677], ["Ga", 0.3333, 0.5, 0.1677], ["Ga", 0.5, 0.8333, 0.1677], ["Ga", 0.5, 0.3333, 0.1677], ["Ga", 0.6667, 0.6667, 0.1677], ["Ga", 0.8333, 1.0, 0.1677], ["Ga", 0.6667, 0.1667, 0.1677], ["Ga", 0.8333, 0.5, 0.1677], ["Ga", 0.0, 0.8333, 0.1677], ["Ga", 1.0, 0.3333, 0.1677], ["N", 0.0, 0.5, 0.1815], ["N", 0.1667, 0.8333, 0.1815], ["N", 0.0, 0.0, 0.1815], ["N", 0.1667, 0.3333, 0.1815], ["N", 0.3333, 0.6667, 0.1815], ["N", 0.3333, 0.1667, 0.1815], ["N", 0.5, 0.5, 0.1815], ["N", 0.6667, 0.8333, 0.1815], ["N", 0.5, 0.0, 0.1815], ["N", 0.6667, 0.3333, 0.1815], ["N", 0.8333, 0.6667, 0.1815], ["N", 0.8333, 0.1667, 0.1815], ["Ga", 0.0, 0.5, 0.2236], ["Ga", 0.1667, 0.8333, 0.2236], ["Ga", 0.0, 0.0, 0.2236], ["Ga", 0.1667, 0.3333, 0.2236], ["Ga", 0.3333, 0.6667, 0.2236], ["Ga", 0.3333, 0.1667, 0.2236], ["Ga", 0.5, 0.5, 0.2236], ["Ga", 0.6667, 0.8333, 0.2236], ["Ga", 0.5, 0.0, 0.2236], ["Ga", 0.6667, 0.3333, 0.2236], ["Ga", 0.8333, 0.6667, 0.2236], ["Ga", 0.8333, 0.1667, 0.2236], ["N", 0.1667, 0.6667, 0.2374], ["N", 0.3333, 1.0, 0.2374], ["N", 0.1667, 0.1667, 0.2374], ["N", 0.3333, 0.5, 0.2374], ["N", 0.5, 0.8333, 0.2374], ["N", 0.5, 0.3333, 0.2374], ["N", 0.6667, 0.6667, 0.2374], ["N", 0.8333, 1.0, 0.2374], ["N", 0.6667, 0.1667, 0.2374], ["N", 0.8333, 0.5, 0.2374], ["N", 0.0, 0.8333, 0.2374], ["N", 1.0, 0.3333, 0.2374], ["H", 0.3333, 1.0, 0.2594], ["H", 0.1667, 0.1667, 0.2594], ["H", 0.3333, 0.5, 0.2594], ["H", 0.5, 0.8333, 0.2594], ["H", 0.6667, 0.6667, 0.2594], ["H", 0.6667, 0.1667, 0.2594], ["H", 0.8333, 0.5, 0.2594], ["H", 0.0, 0.8333, 0.2594], ["H", 1.0, 0.3333, 0.2594], ["N", 0.3547, 0.1929, 0.6459], ["O", 0.9822, 0.568, 0.7453], ["O", 0.1956, 0.3355, 0.6432], ["N", 0.6831, 0.8758, 0.6469], ["O", 0.4808, 0.3639, 0.7618], ["Hf", 0.1466, 0.6653, 0.6707], ["O", 0.6558, 0.9938, 0.9119], ["Nb", 0.1412, 0.3434, 0.7141], ["O", 0.3408, 0.1526, 0.9612], ["O", 0.1704, 0.9912, 0.9126], ["N", 0.3184, 0.8311, 0.6947], ["O", 0.2968, 0.3301, 0.6935], ["O", 0.6435, 0.3055, 0.8623], ["O", 0.2271, 0.8625, 0.8082], ["O", 0.6005, 0.4373, 0.7016], ["O", 0.3525, 0.364, 0.9089], ["Nb", 0.3303, 0.4718, 0.938], ["Nb", 0.5185, 0.3009, 0.6688], ["Nb", 0.5099, 0.6113, 0.8303], ["O", 0.0137, 0.1642, 0.6934], ["O", 0.4855, 0.981, 0.642], ["N", 0.8361, 0.2196, 0.8567], ["N", 0.9789, 0.9798, 0.9599], ["Nb", 0.7654, 0.5962, 0.7881], ["O", 0.1825, 0.4397, 0.8619], ["Nb", 0.2483, 0.3363, 0.8387], ["O", 0.6564, 0.489, 0.9088], ["O", 0.7928, 0.3044, 0.7023], ["Hf", 0.8487, 0.0221, 0.9363], ["O", 0.334, 0.8073, 0.9107], ["Hf", 0.6471, 0.1396, 0.8853], ["O", 0.9352, 0.5614, 0.6885], ["O", 0.0214, 0.5048, 0.6403], ["N", 0.4922, 0.5211, 0.9593], ["O", 0.8311, 0.8315, 0.9131], ["N", 0.8171, 0.65, 0.9565], ["O", 0.2019, 0.6155, 0.7805], ["Hf", 0.4995, 0.863, 0.6693], ["O", 0.4661, 0.9793, 0.9593], ["O", 0.0521, 0.1804, 0.8524], ["O", 0.4954, 0.105, 0.8056], ["Nb", 0.3464, 0.5121, 0.6658], ["N", 0.8447, 0.1918, 0.6443], ["Hf", 0.663, 0.6515, 0.9316], ["Nb", 0.3437, 0.0337, 0.9352], ["N", 0.1421, 0.2786, 0.8035], ["N", 0.4665, 0.4474, 0.8497], ["O", 0.8214, 0.997, 0.8001], ["O", 0.0385, 0.3348, 0.7492], ["Nb", 0.9916, 0.3042, 0.8861], ["O", 0.9367, 0.5447, 0.8506], ["O", 0.6833, 0.3377, 0.961], ["Nb", 0.1904, 0.439, 0.7745], ["Nb", 0.4181, 0.9321, 0.8225], ["Nb", 0.1374, 0.6509, 0.939], ["O", 0.4977, 0.8424, 0.8024], ["O", 0.4719, 0.6146, 0.6953], ["Nb", 0.5465, 0.2462, 0.7713], ["O", 0.1889, 0.353, 0.9619], ["O", 0.3408, 0.5206, 0.8114], ["O", 0.1977, 0.0321, 0.6949], ["Hf", 0.4999, 0.8407, 0.9359], ["N", 0.9944, 0.1587, 0.9051], ["N", 0.1705, 0.8298, 0.9576], ["N", 0.3073, 0.452, 0.7451], ["N", 0.6922, 0.4139, 0.8053], ["O", 0.0049, 0.6556, 0.9135], ["O", 0.1384, 0.7933, 0.6433], ["N", 0.9966, 0.5117, 0.9606], ["O", 0.0377, 0.8905, 0.8576], ["Hf", 0.1682, 0.1536, 0.6668], ["O", 0.8929, 0.3275, 0.8053], ["Hf", 0.6554, 0.8763, 0.7759], ["O", 0.4871, 0.4867, 0.645], ["O", 0.6737, 0.6932, 0.8059], ["Hf", 0.8526, 0.3678, 0.6623], ["Hf", 0.49, 0.3299, 0.8858], ["O", 0.514, 0.9972, 0.8572], ["Nb", 0.3105, 0.9777, 0.7137], ["N", 0.6748, 0.0166, 0.6937], ["Hf", 0.1137, 0.7263, 0.7713], ["Hf", 0.3123, 0.6592, 0.8811], ["Nb", 0.6411, 0.1326, 0.7235], ["Hf", 0.9294, 0.1774, 0.8182], ["O", 0.9954, 0.0222, 0.6441], ["N", 0.7445, 0.5841, 0.7472], ["N", 0.479, 0.1506, 0.9068], ["Nb", 0.8194, 0.4843, 0.7249], ["O", 0.1841, 0.8794, 0.744], ["O", 0.4874, 0.7197, 0.8574], ["N", 0.3348, 0.6646, 0.6469], ["O", 0.675, 0.0273, 0.7518], ["O", 0.2845, 0.1948, 0.8619], ["O", 0.6591, 0.8296, 0.958], ["Hf", 0.8157, 0.4643, 0.9344], ["Nb", 0.8194, 0.0385, 0.6671], ["O", 0.1746, 0.5162, 0.9115], ["O", 0.3241, 0.6631, 0.9598], ["Hf", 0.991, 0.8321, 0.9375], ["O", 0.4722, 0.6628, 0.9133], ["N", 0.1609, 0.4849, 0.691], ["Nb", 0.8012, 0.3796, 0.8339], ["N", 0.4633, 0.0881, 0.7445], ["N", 0.6754, 0.3507, 0.6445], ["N", 0.7136, 0.3061, 0.7503], ["O", 0.8475, 0.3255, 0.9072], ["O", 0.827, 0.1439, 0.9621], ["Hf", 0.0683, 0.7501, 0.8391], ["O", 0.5948, 0.7155, 0.7505], ["Hf", 0.1009, 0.062, 0.88], ["O", 0.2438, 0.7494, 0.8534], ["O", 0.5015, 0.1475, 0.6924], ["N", 0.9556, 0.6974, 0.7996], ["Hf", 0.523, 0.5306, 0.7309]]}, "definitions": "The barrier for holes is the channel's valence edge less the insulator's, and that for electrons is the insulator's conduction edge less the channel's. By our own rule, the glass's valence edge passes over one filled level for every 20 anions, which in oxides usually puts it 0.2 to 0.7 eV under the highest, and with nitrogen can put it further. Its conduction edge passes over up to as many empty levels that are spread over fewer than ten atoms.", "run_times": ["r²SCAN and HSE06 on the channel's crystal (4 atoms): 11 s on 16 vCPUs (Intel Xeon).", "melt, quench and vibrations of the glass with PET-MAD, 6 runs (101 atoms): 1,695 to 5,231 s each on 4 vCPUs (AMD EPYC).", "r²SCAN relaxation of the glass in the DFT code, 6 runs (101 atoms): 303 to 1,516 s each on 16 vCPUs (Intel Xeon).", "levels of the glass in the DFT code, once with HSE06 and twice with dielectric-dependent PBE0, 6 runs (101 atoms): 376 to 918 s each on 16 vCPUs (Intel Xeon).", "melt and quench of the insulator on the channel with PET-MAD, 10 runs (282 atoms): 659 to 2,137 s each on 16 vCPUs (AMD EPYC, Intel Xeon).", "r²SCAN relaxation of the stack in the DFT code, 10 runs (372 atoms): 440 to 1,296 s each on 16 vCPUs (Intel Xeon)."]}